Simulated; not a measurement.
{"material": "Ge/ZnS₀.₄₃₇₅Te₀.₅₆₂₅ on Ge(110)", "family": "junctions between semiconductors of different families", "design": {"substrate": "Ge", "face": "110", "first": "Ge", "second": "ZnS0.4375Te0.5625"}, "junction": "Ge/ZnS₀.₄₃₇₅Te₀.₅₆₂₅ on Ge(110)", "substrate": "Ge", "face": "110", "method": "VASP. Each layer is strained to the substrate's lattice and relaxed in r²SCAN+rVV10. Its band edges are HSE06's, plus the shift that spin–orbit coupling gives the valence edge in r²SCAN. A superlattice of the two, relaxed in r²SCAN, lines them up. An alloy's conduction edge is the centre of its lowest unfolded valley. Its valence edge comes from the centre of its cell's three top levels, split again by the standard three-band formula, with its parents' calculated splitting under this strain and the cell's own strength of spin–orbit coupling.", "check_against_measurements": {"summary": "Against 14 measured junctions between families, the barrier for holes missed by 0.38 eV on average and by up to 0.75. Ten have germanium or its tin alloy as one side, six of them from one laboratory, and all ten steps came out too large in size. Only two join a III–V to a II–VI, and both came out about 0.2 eV too small. The other two, with silicon and copper chloride, came out 0.6 eV too small, and silicon-rich layers were left out of these rules after that was seen. Ten were measured on (001), where the offset depends on the interface's make-up, and all were calculated on (110). Barriers for electrons missed by 0.34 on average, their changes were no better than predicting none, and the gaps weren't scored.", "properties": {"barrier for holes": {"bar": "missed, with values 0.38 eV off on average against a bar of 0.34, though its error in a change is 0.17 where predicting no change has 0.49", "least_change_taken_as_resolved": "0.65 eV"}}, "failed": {"barrier for electrons": "an error in a change of 0.34 eV, against a bar of 0.17 and 0.33 for predicting no change"}}, "limits": "The atoms are at rest and the interfaces abrupt. Each layer is taken as coherent and uniform, whether or not it could be grown so. This method's gaps are mostly too small, by up to about 0.3 eV in cubic III–V compounds, 0.5 in cubic II–VI ones and 0.9 in ZnO, so it can close a narrow gap that is really open. Real interfaces between families mix and dope each other, which is left out. Against the centre of the top levels in cells of 256 atoms, in r²SCAN without spin–orbit coupling, an alloy's valence edge was mostly within 0.04 eV, but up to 0.12 too low in alloys of very unlike anions, whose highest, partly localised level lay up to 0.18 above it. The small cell also mixes the valleys, so the conduction edge can lie 0.3 eV above the cell's lowest level, and is then uncertain by about 0.1.", "definition": "A barrier is the step in energy that a carrier meets in passing from the first layer into the second, as the mean of the superlattice's two interfaces. For electrons it is the second layer's conduction edge less the first's, and for holes the first layer's valence edge less the second's.", "barriers_eV": {"HSE06": {"electrons": 0.389, "holes": 1.006}, "HSE06 with spin–orbit coupling": {"electrons": 0.389, "holes": 0.94}}, "alignment_as_calculated": "of type I, with both carriers in the first layer, though its smaller barrier is near enough to zero for the method's error to change the type", "first_layer": {"material": "Ge", "cell": "four atoms", "unstrained_a_by_Vegards_law_A": 5.65, "mean_strain_in_plane_percent": 0.0, "strain_along_growth_axis_percent": -0.0, "mean_tensile_stress_in_plane_GPa": -0.1, "mean_bond_lengths_A": {"Ge–Ge": 2.447}, "band_gap_eV": {"HSE06": 0.812, "HSE06 with spin–orbit coupling": 0.716}, "HSE06_valleys_above_conduction_edge_eV": {"L": [-0.0, -0.0, 0.0, 0.0], "Γ": [0.09], "Δ": [0.24, 0.24, 0.24], "X": [0.44, 0.44, 0.44]}, "r2SCAN_splitting_of_top_two_valence_bands_eV": 0.0, "structure_before_relaxing": {"cell_A": [[3.995, 0.0, 0.0], [0.0, 5.65, 0.0], [0.0, 0.0, 3.995]], "symbols": ["Ge", "Ge", "Ge", "Ge"], "positions_A": [[0.0, 0.0, 0.999], [0.0, 1.412, 2.996], [1.998, 2.825, 2.996], [1.998, 4.238, 0.999]]}, "structure_after_relaxing": {"cell_A": [[3.995, 0.0, 0.0], [0.0, 5.65, 0.0], [0.0, 0.0, 3.995]], "symbols": ["Ge", "Ge", "Ge", "Ge"], "positions_A": [[0.0, 0.0, 0.999], [0.0, 1.412, 2.996], [1.998, 2.825, 2.996], [1.998, 4.238, 0.999]]}}, "second_layer": {"material": "ZnS0.4375Te0.5625", "cell": "one special quasirandom structure of 32 atoms", "unstrained_a_by_Vegards_law_A": 5.774, "mean_strain_in_plane_percent": -2.15, "strain_along_growth_axis_percent": 1.7, "mean_tensile_stress_in_plane_GPa": -2.4, "mean_bond_lengths_A": {"Zn–S": 2.35, "Zn–Te": 2.593}, "band_gap_eV": {"HSE06": 2.206, "HSE06 with spin–orbit coupling": 2.045}, "HSE06_valleys_above_conduction_edge_eV": {"Γ": [0.0], "X": [0.86, 0.87, 0.53], "L": [0.96, 0.95, 0.57, 0.58], "Δ": [0.95, 0.95, 0.65]}, "splitting_of_top_two_valence_bands_from_its_parents_under_this_strain_eV": 0.135, "small_cells_own_highest_level_above_the_valence_edge_eV": 0.131, "structure_before_relaxing": {"cell_A": [[7.99, 0.0, 0.0], [0.0, 11.3, 0.0], [0.0, 0.0, 8.273]], "symbols": ["Zn", "S", "Zn", "S", "Zn", "Te", "Zn", "Te", "Zn", "S", "Zn", "S", "Zn", "Te", "Zn", "S", "Zn", "Te", "Zn", "Te", "Zn", "Te", "Zn", "Te", "Zn", "S", "Zn", "S", "Zn", "Te", "Zn", "Te"], "positions_A": [[0.0, 0.0, 1.034], [0.0, 1.412, 3.102], [1.998, 2.825, 3.102], [1.998, 4.238, 1.034], [0.0, 0.0, 5.17], [0.0, 1.412, 7.239], [1.998, 2.825, 7.239], [1.998, 4.238, 5.17], [0.0, 5.65, 1.034], [0.0, 7.062, 3.102], [1.998, 8.475, 3.102], [1.998, 9.888, 1.034], [0.0, 5.65, 5.17], [0.0, 7.062, 7.239], [1.998, 8.475, 7.239], [1.998, 9.888, 5.17], [3.995, 0.0, 1.034], [3.995, 1.412, 3.102], [5.993, 2.825, 3.102], [5.993, 4.238, 1.034], [3.995, 0.0, 5.17], [3.995, 1.412, 7.239], [5.993, 2.825, 7.239], [5.993, 4.238, 5.17], [3.995, 5.65, 1.034], [3.995, 7.062, 3.102], [5.993, 8.475, 3.102], [5.993, 9.888, 1.034], [3.995, 5.65, 5.17], [3.995, 7.062, 7.239], [5.993, 8.475, 7.239], [5.993, 9.888, 5.17]]}, "structure_after_relaxing": {"cell_A": [[7.99, 0.0, 0.0], [0.0, 11.3, 0.0], [0.0, 0.0, 8.304]], "symbols": ["Zn", "S", "Zn", "S", "Zn", "Te", "Zn", "Te", "Zn", "S", "Zn", "S", "Zn", "Te", "Zn", "S", "Zn", "Te", "Zn", "Te", "Zn", "Te", "Zn", "Te", "Zn", "S", "Zn", "S", "Zn", "Te", "Zn", "Te"], "positions_A": [[0.025, -0.162, 1.187], [0.085, 1.281, 3.051], [1.86, 2.806, 2.967], [1.965, 4.274, 1.149], [0.157, -0.001, 5.011], [0.05, 1.295, 7.303], [1.981, 3.015, 7.482], [1.98, 4.246, 5.146], [0.148, 5.72, 1.201], [0.046, 7.161, 3.043], [1.988, 8.508, 3.088], [1.974, 9.812, 1.102], [0.019, 5.901, 4.997], [0.049, 7.102, 7.307], [1.978, 8.774, 7.255], [1.948, 9.803, 5.103], [3.992, -0.292, 1.069], [3.96, 1.315, 3.065], [6.185, 2.611, 3.098], [6.004, 4.258, 1.11], [3.8, -0.127, 5.168], [3.939, 1.309, 7.32], [5.999, 2.857, 7.244], [6.017, 4.271, 5.085], [3.824, 5.688, 1.227], [3.935, 7.159, 3.049], [5.984, 8.35, 2.971], [6.03, 9.833, 1.151], [3.979, 5.866, 4.99], [3.955, 7.112, 7.313], [6.018, 8.637, 7.477], [6.008, 9.817, 5.142]]}}, "superlattice_before_relaxing": {"cell_A": [[7.99, 0.0, 0.0], [0.0, 11.3, 0.0], [0.0, 0.0, 32.589]], "symbols": ["Ge", "Ge", "Ge", "Ge", "Ge", "Ge", "Ge", "Ge", "Ge", "Ge", "Ge", "Ge", "Ge", "Ge", "Ge", "Ge", "Ge", "Ge", "Ge", "Ge", "Ge", "Ge", "Ge", "Ge", "Ge", "Ge", "Ge", "Ge", "Ge", "Ge", "Ge", "Ge", "Ge", "Ge", "Ge", "Ge", "Ge", "Ge", "Ge", "Ge", "Ge", "Ge", "Ge", "Ge", "Ge", "Ge", "Ge", "Ge", "Ge", "Ge", "Ge", "Ge", "Ge", "Ge", "Ge", "Ge", "Ge", "Ge", "Ge", "Ge", "Ge", "Ge", "Ge", "Ge", "Zn", "S", "Zn", "S", "Zn", "Te", "Zn", "Te", "Zn", "S", "Zn", "S", "Zn", "Te", "Zn", "S", "Zn", "Te", "Zn", "Te", "Zn", "Te", "Zn", "Te", "Zn", "S", "Zn", "S", "Zn", "Te", "Zn", "Te", "Zn", "S", "Zn", "S", "Zn", "Te", "Zn", "Te", "Zn", "S", "Zn", "S", "Zn", "Te", "Zn", "S", "Zn", "Te", "Zn", "Te", "Zn", "Te", "Zn", "Te", "Zn", "S", "Zn", "S", "Zn", "Te", "Zn", "Te"], "positions_A": [[7.99, 0.0, 0.999], [7.99, 1.412, 2.996], [1.998, 2.825, 2.996], [1.998, 4.238, 0.999], [7.99, 0.0, 4.994], [7.99, 1.412, 6.992], [1.998, 2.825, 6.992], [1.998, 4.238, 4.994], [7.99, 0.0, 8.989], [7.99, 1.412, 10.987], [1.998, 2.825, 10.987], [1.998, 4.238, 8.989], [7.99, 0.0, 12.984], [7.99, 1.412, 14.982], [1.998, 2.825, 14.982], [1.998, 4.238, 12.984], [7.99, 5.65, 0.999], [7.99, 7.062, 2.996], [1.998, 8.475, 2.996], [1.998, 9.888, 0.999], [7.99, 5.65, 4.994], [7.99, 7.062, 6.992], [1.998, 8.475, 6.992], [1.998, 9.888, 4.994], [7.99, 5.65, 8.989], [7.99, 7.062, 10.987], [1.998, 8.475, 10.987], [1.998, 9.888, 8.989], [7.99, 5.65, 12.984], [7.99, 7.062, 14.982], [1.998, 8.475, 14.982], [1.998, 9.888, 12.984], [3.995, 0.0, 0.999], [3.995, 1.412, 2.996], [5.993, 2.825, 2.996], [5.993, 4.238, 0.999], [3.995, 0.0, 4.994], [3.995, 1.412, 6.992], [5.993, 2.825, 6.992], [5.993, 4.238, 4.994], [3.995, 0.0, 8.989], [3.995, 1.412, 10.987], [5.993, 2.825, 10.987], [5.993, 4.238, 8.989], [3.995, 0.0, 12.984], [3.995, 1.412, 14.982], [5.993, 2.825, 14.982], [5.993, 4.238, 12.984], [3.995, 5.65, 0.999], [3.995, 7.062, 2.996], [5.993, 8.475, 2.996], [5.993, 9.888, 0.999], [3.995, 5.65, 4.994], [3.995, 7.062, 6.992], [5.993, 8.475, 6.992], [5.993, 9.888, 4.994], [3.995, 5.65, 8.989], [3.995, 7.062, 10.987], [5.993, 8.475, 10.987], [5.993, 9.888, 8.989], [3.995, 5.65, 12.984], [3.995, 7.062, 14.982], [5.993, 8.475, 14.982], [5.993, 9.888, 12.984], [0.025, 11.138, 17.167], [0.085, 1.281, 19.031], [1.86, 2.806, 18.947], [1.965, 4.274, 17.13], [0.157, 11.299, 20.991], [0.05, 1.295, 23.283], [1.981, 3.015, 23.463], [1.98, 4.246, 21.127], [0.148, 5.72, 17.182], [0.046, 7.161, 19.024], [1.988, 8.508, 19.069], [1.974, 9.812, 17.082], [0.019, 5.901, 20.977], [0.049, 7.102, 23.287], [1.978, 8.774, 23.235], [1.948, 9.803, 21.084], [3.992, 11.008, 17.05], [3.96, 1.315, 19.046], [6.185, 2.611, 19.078], [6.004, 4.258, 17.091], [3.8, 11.173, 21.149], [3.939, 1.309, 23.3], [5.999, 2.857, 23.224], [6.017, 4.271, 21.066], [3.824, 5.688, 17.208], [3.935, 7.159, 19.03], [5.984, 8.35, 18.952], [6.03, 9.833, 17.132], [3.979, 5.866, 20.97], [3.955, 7.112, 23.294], [6.018, 8.637, 23.458], [6.008, 9.817, 21.123], [0.025, 11.138, 25.472], [0.085, 1.281, 27.336], [1.86, 2.806, 27.252], [1.965, 4.274, 25.434], [0.157, 11.299, 29.296], [0.05, 1.295, 31.588], [1.981, 3.015, 31.767], [1.98, 4.246, 29.431], [0.148, 5.72, 25.486], [0.046, 7.161, 27.328], [1.988, 8.508, 27.373], [1.974, 9.812, 25.387], [0.019, 5.901, 29.282], [0.049, 7.102, 31.592], [1.978, 8.774, 31.54], [1.948, 9.803, 29.388], [3.992, 11.008, 25.354], [3.96, 1.315, 27.35], [6.185, 2.611, 27.383], [6.004, 4.258, 25.395], [3.8, 11.173, 29.453], [3.939, 1.309, 31.605], [5.999, 2.857, 31.529], [6.017, 4.271, 29.37], [3.824, 5.688, 25.512], [3.935, 7.159, 27.334], [5.984, 8.35, 27.256], [6.03, 9.833, 25.436], [3.979, 5.866, 29.275], [3.955, 7.112, 31.598], [6.018, 8.637, 31.762], [6.008, 9.817, 29.427]]}, "superlattice_after_relaxing": {"cell_A": [[7.99, 0.0, 0.0], [0.0, 11.3, 0.0], [0.0, 0.0, 32.589]], "symbols": ["Ge", "Ge", "Ge", "Ge", "Ge", "Ge", "Ge", "Ge", "Ge", "Ge", "Ge", "Ge", "Ge", "Ge", "Ge", "Ge", "Ge", "Ge", "Ge", "Ge", "Ge", "Ge", "Ge", "Ge", "Ge", "Ge", "Ge", "Ge", "Ge", "Ge", "Ge", "Ge", "Ge", "Ge", "Ge", "Ge", "Ge", "Ge", "Ge", "Ge", "Ge", "Ge", "Ge", "Ge", "Ge", "Ge", "Ge", "Ge", "Ge", "Ge", "Ge", "Ge", "Ge", "Ge", "Ge", "Ge", "Ge", "Ge", "Ge", "Ge", "Ge", "Ge", "Ge", "Ge", "Zn", "S", "Zn", "S", "Zn", "Te", "Zn", "Te", "Zn", "S", "Zn", "S", "Zn", "Te", "Zn", "S", "Zn", "Te", "Zn", "Te", "Zn", "Te", "Zn", "Te", "Zn", "S", "Zn", "S", "Zn", "Te", "Zn", "Te", "Zn", "S", "Zn", "S", "Zn", "Te", "Zn", "Te", "Zn", "S", "Zn", "S", "Zn", "Te", "Zn", "S", "Zn", "Te", "Zn", "Te", "Zn", "Te", "Zn", "Te", "Zn", "S", "Zn", "S", "Zn", "Te", "Zn", "Te"], "positions_A": [[7.997, 0.016, 1.211], [7.992, 1.59, 3.078], [2.002, 2.986, 3.089], [2.0, 4.283, 1.026], [7.997, 0.14, 5.057], [8.002, 1.55, 7.059], [2.006, 2.967, 7.086], [2.003, 4.382, 5.09], [8.001, 0.14, 9.06], [7.995, 1.559, 11.048], [2.008, 2.965, 11.081], [2.005, 4.384, 9.082], [8.006, 0.157, 13.045], [8.004, 1.405, 15.141], [2.004, 2.841, 15.015], [2.011, 4.38, 13.092], [7.995, 5.652, 1.214], [7.99, 7.222, 3.083], [1.999, 8.62, 3.031], [2.004, 9.951, 0.973], [7.997, 5.793, 5.072], [8.001, 7.213, 7.061], [2.005, 8.625, 7.057], [2.003, 10.024, 5.043], [8.0, 5.796, 9.051], [7.996, 7.185, 11.06], [2.007, 8.593, 11.069], [2.006, 10.022, 9.07], [8.0, 5.79, 13.068], [8.027, 7.12, 15.114], [2.002, 8.541, 14.958], [2.012, 10.06, 13.036], [3.987, 0.027, 1.246], [4.0, 1.592, 3.103], [5.995, 2.995, 3.073], [5.99, 4.285, 1.004], [4.0, 0.137, 5.065], [4.001, 1.55, 7.055], [6.001, 2.96, 7.06], [6.0, 4.384, 5.075], [4.004, 0.135, 9.043], [4.01, 1.564, 11.013], [6.002, 2.979, 11.035], [6.004, 4.385, 9.043], [3.997, 0.17, 12.998], [3.993, 1.387, 15.098], [5.997, 2.772, 14.891], [5.998, 4.375, 13.043], [3.989, 5.669, 1.187], [4.001, 7.225, 3.074], [5.998, 8.63, 3.086], [5.985, 9.961, 1.045], [4.0, 5.792, 5.066], [4.001, 7.212, 7.061], [6.002, 8.62, 7.086], [6.0, 10.028, 5.087], [4.005, 5.794, 9.055], [4.01, 7.188, 11.064], [6.005, 8.609, 11.093], [6.004, 10.026, 9.088], [4.004, 5.803, 13.082], [3.973, 7.113, 15.149], [6.004, 8.486, 14.993], [5.996, 10.047, 13.084], [0.018, 11.151, 16.986], [0.089, 1.138, 18.995], [1.861, 2.663, 18.858], [1.969, 4.147, 17.036], [0.156, 11.169, 20.946], [0.037, 1.169, 23.223], [1.972, 2.879, 23.357], [1.974, 4.113, 21.028], [0.176, 5.709, 17.03], [0.045, 7.035, 18.985], [1.987, 8.381, 19.027], [1.988, 9.731, 17.03], [0.013, 5.768, 20.923], [0.039, 6.965, 23.229], [1.969, 8.634, 23.172], [1.946, 9.678, 21.033], [4.013, 11.016, 16.83], [3.958, 1.161, 18.979], [6.185, 2.451, 19.045], [6.013, 4.187, 17.106], [3.799, 11.046, 21.096], [3.931, 1.178, 23.248], [5.986, 2.727, 23.167], [6.008, 4.141, 21.008], [3.808, 5.669, 17.061], [3.932, 7.031, 18.992], [5.979, 8.221, 18.867], [6.026, 9.711, 17.011], [3.971, 5.734, 20.912], [3.946, 6.977, 23.224], [6.008, 8.501, 23.356], [6.006, 9.694, 21.032], [0.009, 11.005, 25.399], [0.072, 1.136, 27.268], [1.851, 2.655, 27.127], [1.955, 4.13, 25.325], [0.142, 11.13, 29.219], [0.013, 1.281, 31.452], [1.981, 2.963, 31.641], [1.956, 4.116, 29.276], [0.138, 5.574, 25.422], [0.031, 7.021, 27.255], [1.976, 8.364, 27.276], [1.961, 9.685, 25.31], [-0.01, 5.756, 29.209], [0.018, 7.018, 31.523], [1.982, 8.728, 31.493], [1.938, 9.644, 29.292], [3.979, 10.88, 25.306], [3.946, 1.163, 27.33], [6.171, 2.465, 27.336], [5.991, 4.113, 25.345], [3.805, 10.989, 29.435], [3.975, 1.29, 31.517], [6.001, 2.935, 31.639], [6.007, 4.123, 29.323], [3.81, 5.542, 25.422], [3.922, 7.015, 27.24], [5.968, 8.201, 27.131], [6.015, 9.7, 25.333], [3.975, 5.69, 29.158], [3.963, 7.013, 31.464], [5.989, 8.6, 31.696], [6.007, 9.647, 29.303]]}, "run_times": ["r²SCAN+rVV10 relaxation of a strained layer in VASP, 2 runs (4 to 32 atoms): 65 to 3,223 s each on 16 vCPUs (AMD EPYC, Intel Xeon).", "r²SCAN and HSE06 levels of a strained layer in VASP, 2 runs (4 to 32 atoms): 246 to 2,406 s each on 16 vCPUs (Intel Xeon).", "r²SCAN levels of a strained layer, without and with spin–orbit coupling, in VASP, 2 runs (4 to 32 atoms): 62 to 1,037 s each on 16 vCPUs (Intel Xeon).", "r²SCAN relaxation of the superlattice in VASP (128 atoms): 2,174 s on 60 vCPUs (AMD EPYC)."]}